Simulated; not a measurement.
{"formula": "La3IrAu2", "space_group": "C2/m", "property": "orbital make-up of the electronic states", "method": {"name": "r²SCAN, with Löwdin's projections of the states", "program": "our DFT code", "known_error": "In our tests on 61 crystals, our DFT code and VASP agreed within 0.05 eV on a centre and 1 point on a share nine times in ten, but another choice of orbitals often changes a share by 10 to 60% of itself, and typically moves a centre by 0.1 eV, or by 0.3 for an early metal's d and 0.7 for a metal's p."}, "notes": ["Our DFT code projects the states on free atoms' orbitals, made orthogonal by Löwdin's method, and our own script averages over energy, so counts and shares are approximate.", "A shell's centre is the mean energy of the middle 80% of its filled states, over all its element's atoms, and its marks are the means around their 10% and 90% points. Its count includes its share of the bonds, so a formally empty shell has one too.", "Energies are from the Fermi level, and states are counted down to −12 eV, or −17 for La 5d. A shell may have gaps between its marks, so its centre is a mean and needn't be a level. Weight in a distant band can pull a mark far out, and the centre too.", "Densities of states are of both spins, and are converged to about 5%, except beside narrow peaks and in dips. Those at the Fermi level are averaged over about 0.1 eV, so beside a steep edge they take in its tail.", "The rest of the states lies in shells that aren't named, such as most elements' outer s, or in no orbital, as between the atoms. Most metals' empty p shells aren't projected on, so their neighbours' counts and shares take in part of that weight.", "The d shell of La is wide enough to take in part of the neighbours' states, so its weight in the filled states and at the Fermi level can be too high.", "The f shell of La is empty in the free atom, so its count is mixed in from other states, and its weight in the filled states and at the Fermi level depends much on the projection.", "These states are calculated without spin–orbit coupling, which would split Au 5d and Ir 5d."], "structure": {"cell": {"a": 7.486, "b": 12.859, "c": 7.542, "beta": 108.9}, "sites": [["La", "4i", 0.2831, 0, 0.7806], ["La", "8j", 0.2439, 0.3221, 0.7666], ["Ir", "4g", 0, 0.3309, 0], ["Au", "2a", 0, 0, 0], ["Au", "2d", 0, 0.5, 0.5], ["Au", "4h", 0, 0.1524, 0.5]], "relaxed_in": "r²SCAN", "starting_structure": "a calculated one from the Alexandria database"}, "values": {"filled_shells": {"La 5d": {"electrons_per_atom": 2.1, "centre_eV": -2.59, "lower_mark_eV": -5.1, "upper_mark_eV": -0.3}, "La 4f": {"electrons_per_atom": 0.2, "centre_eV": -2.36, "lower_mark_eV": -4.8, "upper_mark_eV": -0.3}, "Ir 5d": {"electrons_per_atom": 8.0, "centre_eV": -2.7, "lower_mark_eV": -3.2, "upper_mark_eV": -2.4}, "Au 5d": {"electrons_per_atom": 9.6, "centre_eV": -5.08, "lower_mark_eV": -5.4, "upper_mark_eV": -4.7}}, "states_at_the_fermi_level_per_eV_per_atom": 0.54, "mean_states_per_eV_per_atom_in_ranges_from_the_fermi_level": {"−1.5 to 0 eV": 0.43, "−0.3 to 0 eV": 0.59, "0 to 0.3 eV": 0.64, "0 to 1.5 eV": 1.19}, "shares_at_the_fermi_level_percent": {"La 5d": 56, "La 4f": 7, "Ir 5d": 2, "Au 5d": 2, "the rest": 33}, "states_at_the_fermi_level_per_eV_per_atom_of_its_element": {"La 5d": 0.6, "La 4f": 0.076, "Ir 5d": 0.08, "Au 5d": 0.028}}, "ground_state": {"method": "r²SCAN", "program": "our DFT code", "energy_above_hull_meV_per_atom": 33, "magnetic_order": "none"}, "notes_on_the_results": {"notes": ["Within 1.5 eV of the Fermi level the density of states, per eV and atom and averaged over about 0.1 eV, is highest (1.89) at +0.80 eV. Within 1.5 eV of the Fermi level it is lowest (0.13) at the lower end of that range."]}, "run_times": {"this_property": ["Our DFT code, r²SCAN single point with density of states (12 atoms, 180 k-points, 1,089-point k-mesh for the density of states): 67 s on 16 vCPUs (AMD EPYC)."]}}